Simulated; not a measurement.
{"formula": "La3RhAl", "space_group": "C2/m", "property": "electric field gradients and quadrupole couplings", "method": {"name": "r²SCAN", "program": "dft", "known_error": "In our tests on 74 crystals, 83 quadrupole couplings of various elements lay typically 10% from the measured ones, and within 25% four times in five, though small ones can be far off."}, "notes": ["The gradients are for atoms at rest. Vzz is the tensor's principal value of largest size. A coupling is the size of eQVzz/h, for the isotope's tabulated quadrupole moment Q (Stone, IAEA, INDC(NDS)-0833, 2021). A site's number counts its element's sites in the structure's order.", "At La1, La2, La3 and Rh, a coarser mesh of k-points may change the gradient by up to a quarter, or by 0.04 × 10²¹ V/m² where it is small."], "caution": "Some of these results are doubtful; see the notes after them.", "values": {"sites": {"La1": {"Vzz_1e21_V_per_m2": -8.18, "asymmetry": 0.81, "isotope": "139La", "quadrupole_coupling_size_MHz": 40.8, "highest_NQR_line_MHz": 8.12}, "La2": {"Vzz_1e21_V_per_m2": 6.81, "asymmetry": 0.43, "isotope": "139La", "quadrupole_coupling_size_MHz": 33.9, "highest_NQR_line_MHz": 7.13}, "La3": {"Vzz_1e21_V_per_m2": 8.67, "asymmetry": 0.38, "isotope": "139La", "quadrupole_coupling_size_MHz": 43.2, "highest_NQR_line_MHz": 9.12}, "Rh": {"Vzz_1e21_V_per_m2": -15.1, "asymmetry": 0.07}, "Al": {"Vzz_1e21_V_per_m2": -0.86, "asymmetry": 0.71, "Vzz_axis": "along b", "isotope": "27Al", "quadrupole_coupling_size_MHz": 3.04, "highest_NQR_line_MHz": 0.844}}}, "structure": {"cell": {"a": 11.761, "b": 5.516, "c": 9.553, "beta": 111.39}, "sites": [["La", "4i", 0.1248, 0, 0.4189], ["La", "4i", 0.3502, 0, 0.8633], ["La", "4i", 0.3726, 0, 0.2337], ["Rh", "4i", 0.3943, 0, 0.5585], ["Al", "4i", 0.0865, 0, 0.941]], "relaxed_in": "r²SCAN", "starting_structure": "a calculated one from the Alexandria database"}, "ground_state": {"method": "r²SCAN", "program": "dft", "energy_above_hull_meV_per_atom": 69, "magnetic_order": "none"}, "notes_on_the_results": {"notes": ["By Löwdin's projections, Al's p orbital along the axis of Vzz holds 0.76 electrons, and the two across it 0.75 each on average. These counts move charge from anions to cations, so they compare only between sites with like neighbours, and to about 0.03 electron. In our tests an imbalance of under 0.2 electron followed the gradient poorly.", "Where the asymmetry is near 1, Vzz's sign and axis say little."]}, "run_times": {"this_property": ["r²SCAN single point with electric field gradients, 2 runs (10 atoms): 22 s (720 k-points) and 41 s (1,536 k-points) on 16 vCPUs (AMD EPYC).", "r²SCAN single point (10 atoms, 384 k-points): 21 s on 16 vCPUs (AMD EPYC).", "Together these used 22 vCPU-minutes."]}}